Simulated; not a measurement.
{"material": "amorphous Hf₂Ta₂O₉ on GaN", "family": "amorphous insulators on GaN and silicon carbide", "design": {"channel": "GaN", "host": "Hf", "guest": "Ta", "share": 0.5, "nitrogen": 0}, "what": "one periodic stack of amorphous Hf₂Ta₂O₉ and GaN(0001), with two interfaces", "formula": "Ga120Hf16Ta16H18N120O81", "method": "Quenched from the melt with the learned potential PET-MAD, and partly relaxed in r²SCAN with the channel's inner planes held. The barriers use this stack's line-up, HSE06 edges for the channel, and dielectric-dependent PBE0 edges for the vibrating glass. The channel is two mirrored halves, whose backs are capped with hydrogen and face each other across a gap.", "check_against_measurements": {"summary": "Barriers for holes were compared with 18 photoemission values from three groups, mostly of simple oxides on GaN. A change of insulator within one group's values was 0.63 eV off, against 1.03 eV for predicting no change, but among the metal oxides alone it was hardly better than predicting no change. Barriers for electrons failed the same check (1.6 eV off, no better than no change), and oxynitrides, the interface's own dipole and the other properties are unchecked.", "properties": {"barrier for holes": {"bar": "missed, with an error in a change of 0.63 eV, where 0.5 was allowed and predicting no change gives 1.03", "least_change_taken_as_resolved": "0.65 eV"}}, "failed": {"barrier for electrons": "an error in a change of 1.63 eV, against a bar of 0.50 and 1.60 for predicting no change"}}, "known_limit": "Against 12 measured cases on GaN and SiC, ten of this method's conduction edges were within about 0.8 eV, as often high as low. MgO's was about 3 eV too low, and that of an oxide of Al and Ti 1.5 eV too high. So a change in the barrier for electrons between insulators was no better than predicting none.", "caveats": ["By our own rule, a cell is partly crystallised if its cations' strongest Bragg peak is over half a perfect crystal's. Glassy ones have 0.15 to 0.4 of it, and some lie between.", "The hybrid's gaps of these glasses can miss those of real films by about 2 eV either way. Silica's is 9.9 eV against a measured 8.9 (Afanas'ev and Stesmans, 2000), and MgO's barriers on GaN are 2.3 eV for holes and 0.1 for electrons, against a measured 1.2 and 2.8 (Supardan and colleagues, 2019)."], "against_photoemission": "This very pair wasn't compared. In the check's HfO₂ on GaN, the barrier for holes is 0.31 eV above the median of 2 series of measurements (whose values span 1.3 eV). In the check's Ta₂O₅ on GaN, the insulator's conduction edge over the channel's valence edge is 0.78 eV above one group's measured value, and the barrier for holes is 0.44 eV above one group's measured value. This design may miss by another amount.", "quench_ps": 13.8, "partly_crystallised": false, "strongest_bragg_peak_of_the_cations": 0.275, "barriers_ev": {"electrons": 1.674, "holes": 1.049}, "r2scan_gap_at_one_k_point_ev": 2.152, "largest_force_left_ev_angstrom": 0.087, "structure_from_learned_potential": {"lattice_angstrom": [[9.567, 5.524, 0.0], [-9.567, 5.524, 0.0], [0.0, 0.0, 46.455]], "sites_fractional": [["Ga", 0.9958, 0.4958, 0.6045], ["Ga", 0.1631, 0.8328, 0.6038], ["Ga", 0.0004, 0.9976, 0.6059], ["Ga", 0.1634, 0.334, 0.6011], ["Ga", 0.334, 0.6685, 0.6019], ["Ga", 0.3304, 0.1675, 0.6037], ["Ga", 0.4992, 0.501, 0.603], ["Ga", 0.6665, 0.8302, 0.6056], ["Ga", 0.4932, 0.996, 0.6049], ["Ga", 0.6633, 0.3313, 0.6036], ["Ga", 0.8273, 0.6608, 0.6029], ["Ga", 0.8328, 0.1636, 0.6041], ["N", 0.1624, 0.6633, 0.5906], ["N", 0.3298, 0.9994, 0.5898], ["N", 0.1638, 0.1661, 0.5902], ["N", 0.3335, 0.5012, 0.5888], ["N", 0.5033, 0.8361, 0.5905], ["N", 0.4999, 0.3347, 0.5901], ["N", 0.6641, 0.6662, 0.5892], ["N", 0.8331, 0.9975, 0.5916], ["N", 0.6629, 0.1623, 0.5911], ["N", 0.8303, 0.4956, 0.5898], ["N", 0.995, 0.8286, 0.5903], ["N", 0.9947, 0.3308, 0.5893], ["Ga", 0.1655, 0.666, 0.5483], ["Ga", 0.3331, 0.9999, 0.5482], ["Ga", 0.1661, 0.1659, 0.5482], ["Ga", 0.334, 0.5005, 0.5474], ["Ga", 0.5015, 0.8345, 0.5484], ["Ga", 0.5002, 0.3337, 0.5481], ["Ga", 0.6663, 0.667, 0.5479], ["Ga", 0.8335, 0.9993, 0.549], ["Ga", 0.666, 0.1658, 0.5486], ["Ga", 0.833, 0.4994, 0.548], ["Ga", 0.9994, 0.8329, 0.5484], ["Ga", 0.9988, 0.3332, 0.5477], ["N", 0.0, 0.5, 0.5343], ["N", 0.1667, 0.8333, 0.5343], ["N", 0.0, 0.0, 0.5343], ["N", 0.1667, 0.3333, 0.5343], ["N", 0.3333, 0.6667, 0.5343], ["N", 0.3333, 0.1667, 0.5343], ["N", 0.5, 0.5, 0.5343], ["N", 0.6667, 0.8333, 0.5343], ["N", 0.5, 0.0, 0.5343], ["N", 0.6667, 0.3333, 0.5343], ["N", 0.8333, 0.6667, 0.5343], ["N", 0.8333, 0.1667, 0.5343], ["Ga", 0.0, 0.5, 0.4922], ["Ga", 0.1667, 0.8333, 0.4922], ["Ga", 0.0, 0.0, 0.4922], ["Ga", 0.1667, 0.3333, 0.4922], ["Ga", 0.3333, 0.6667, 0.4922], ["Ga", 0.3333, 0.1667, 0.4922], ["Ga", 0.5, 0.5, 0.4922], ["Ga", 0.6667, 0.8333, 0.4922], ["Ga", 0.5, 0.0, 0.4922], ["Ga", 0.6667, 0.3333, 0.4922], ["Ga", 0.8333, 0.6667, 0.4922], ["Ga", 0.8333, 0.1667, 0.4922], ["N", 0.1667, 0.6667, 0.4784], ["N", 0.3333, 1.0, 0.4784], ["N", 0.1667, 0.1667, 0.4784], ["N", 0.3333, 0.5, 0.4784], ["N", 0.5, 0.8333, 0.4784], ["N", 0.5, 0.3333, 0.4784], ["N", 0.6667, 0.6667, 0.4784], ["N", 0.8333, 1.0, 0.4784], ["N", 0.6667, 0.1667, 0.4784], ["N", 0.8333, 0.5, 0.4784], ["N", 0.0, 0.8333, 0.4784], ["N", 1.0, 0.3333, 0.4784], ["Ga", 0.1667, 0.6667, 0.4363], ["Ga", 0.3333, 1.0, 0.4363], ["Ga", 0.1667, 0.1667, 0.4363], ["Ga", 0.3333, 0.5, 0.4363], ["Ga", 0.5, 0.8333, 0.4363], ["Ga", 0.5, 0.3333, 0.4363], ["Ga", 0.6667, 0.6667, 0.4363], ["Ga", 0.8333, 1.0, 0.4363], ["Ga", 0.6667, 0.1667, 0.4363], ["Ga", 0.8333, 0.5, 0.4363], ["Ga", 0.0, 0.8333, 0.4363], ["Ga", 1.0, 0.3333, 0.4363], ["N", 0.0, 0.5, 0.4225], ["N", 0.1667, 0.8333, 0.4225], ["N", 0.0, 0.0, 0.4225], ["N", 0.1667, 0.3333, 0.4225], ["N", 0.3333, 0.6667, 0.4225], ["N", 0.3333, 0.1667, 0.4225], ["N", 0.5, 0.5, 0.4225], ["N", 0.6667, 0.8333, 0.4225], ["N", 0.5, 0.0, 0.4225], ["N", 0.6667, 0.3333, 0.4225], ["N", 0.8333, 0.6667, 0.4225], ["N", 0.8333, 0.1667, 0.4225], ["Ga", 0.0, 0.5, 0.3803], ["Ga", 0.1667, 0.8333, 0.3803], ["Ga", 0.0, 0.0, 0.3803], ["Ga", 0.1667, 0.3333, 0.3803], ["Ga", 0.3333, 0.6667, 0.3803], ["Ga", 0.3333, 0.1667, 0.3803], ["Ga", 0.5, 0.5, 0.3803], ["Ga", 0.6667, 0.8333, 0.3803], ["Ga", 0.5, 0.0, 0.3803], ["Ga", 0.6667, 0.3333, 0.3803], ["Ga", 0.8333, 0.6667, 0.3803], ["Ga", 0.8333, 0.1667, 0.3803], ["N", 0.1667, 0.6667, 0.3666], ["N", 0.3333, 1.0, 0.3666], ["N", 0.1667, 0.1667, 0.3666], ["N", 0.3333, 0.5, 0.3666], ["N", 0.5, 0.8333, 0.3666], ["N", 0.5, 0.3333, 0.3666], ["N", 0.6667, 0.6667, 0.3666], ["N", 0.8333, 1.0, 0.3666], ["N", 0.6667, 0.1667, 0.3666], ["N", 0.8333, 0.5, 0.3666], ["N", 0.0, 0.8333, 0.3666], ["N", 1.0, 0.3333, 0.3666], ["H", 0.3333, 1.0, 0.3446], ["H", 0.1667, 0.1667, 0.3446], ["H", 0.3333, 0.5, 0.3446], ["H", 0.5, 0.8333, 0.3446], ["H", 0.6667, 0.6667, 0.3446], ["H", 0.6667, 0.1667, 0.3446], ["H", 0.8333, 0.5, 0.3446], ["H", 0.0, 0.8333, 0.3446], ["H", 1.0, 0.3333, 0.3446], ["Ga", 0.9992, 0.5018, 0.9997], ["Ga", 0.1674, 0.8446, 0.998], ["Ga", 0.998, 0.0042, 0.0005], ["Ga", 0.1664, 0.3349, 0.9997], ["Ga", 0.3317, 0.6701, 0.0008], ["Ga", 0.3296, 0.1692, 0.0029], ["Ga", 0.4984, 0.5031, 0.9993], ["Ga", 0.665, 0.8359, 0.0012], ["Ga", 0.4957, 0.0047, 0.9994], ["Ga", 0.6649, 0.3351, 0.0079], ["Ga", 0.8363, 0.6739, 0.0004], ["Ga", 0.8334, 0.1704, 0.9991], ["N", 0.1642, 0.673, 0.0121], ["N", 0.3317, 0.0031, 0.0149], ["N", 0.1633, 0.1689, 0.0151], ["N", 0.3327, 0.503, 0.0141], ["N", 0.4977, 0.8394, 0.0138], ["N", 0.4999, 0.3388, 0.0147], ["N", 0.6672, 0.6675, 0.0136], ["N", 0.8293, 0.004, 0.0138], ["N", 0.6656, 0.1679, 0.0139], ["N", 0.8325, 0.5035, 0.0141], ["N", 0.001, 0.8374, 0.0142], ["N", 0.9993, 0.3361, 0.0133], ["Ga", 0.1667, 0.6684, 0.0551], ["Ga", 0.3327, 0.9994, 0.0562], ["Ga", 0.1655, 0.1668, 0.0564], ["Ga", 0.333, 0.5, 0.0558], ["Ga", 0.4995, 0.8341, 0.0558], ["Ga", 0.4985, 0.3344, 0.0571], ["Ga", 0.6668, 0.6664, 0.0557], ["Ga", 0.8331, 0.0005, 0.0558], ["Ga", 0.6666, 0.1645, 0.0565], ["Ga", 0.8353, 0.5024, 0.0567], ["Ga", 0.0012, 0.8344, 0.0558], ["Ga", 0.0003, 0.3335, 0.0554], ["N", 0.0, 0.5, 0.0697], ["N", 0.1667, 0.8333, 0.0697], ["N", 0.0, 0.0, 0.0697], ["N", 0.1667, 0.3333, 0.0697], ["N", 0.3333, 0.6667, 0.0697], ["N", 0.3333, 0.1667, 0.0697], ["N", 0.5, 0.5, 0.0697], ["N", 0.6667, 0.8333, 0.0697], ["N", 0.5, 0.0, 0.0697], ["N", 0.6667, 0.3333, 0.0697], ["N", 0.8333, 0.6667, 0.0697], ["N", 0.8333, 0.1667, 0.0697], ["Ga", 0.0, 0.5, 0.1118], ["Ga", 0.1667, 0.8333, 0.1118], ["Ga", 0.0, 0.0, 0.1118], ["Ga", 0.1667, 0.3333, 0.1118], ["Ga", 0.3333, 0.6667, 0.1118], ["Ga", 0.3333, 0.1667, 0.1118], ["Ga", 0.5, 0.5, 0.1118], ["Ga", 0.6667, 0.8333, 0.1118], ["Ga", 0.5, 0.0, 0.1118], ["Ga", 0.6667, 0.3333, 0.1118], ["Ga", 0.8333, 0.6667, 0.1118], ["Ga", 0.8333, 0.1667, 0.1118], ["N", 0.1667, 0.6667, 0.1256], ["N", 0.3333, 1.0, 0.1256], ["N", 0.1667, 0.1667, 0.1256], ["N", 0.3333, 0.5, 0.1256], ["N", 0.5, 0.8333, 0.1256], ["N", 0.5, 0.3333, 0.1256], ["N", 0.6667, 0.6667, 0.1256], ["N", 0.8333, 1.0, 0.1256], ["N", 0.6667, 0.1667, 0.1256], ["N", 0.8333, 0.5, 0.1256], ["N", 0.0, 0.8333, 0.1256], ["N", 1.0, 0.3333, 0.1256], ["Ga", 0.1667, 0.6667, 0.1677], ["Ga", 0.3333, 1.0, 0.1677], ["Ga", 0.1667, 0.1667, 0.1677], ["Ga", 0.3333, 0.5, 0.1677], ["Ga", 0.5, 0.8333, 0.1677], ["Ga", 0.5, 0.3333, 0.1677], ["Ga", 0.6667, 0.6667, 0.1677], ["Ga", 0.8333, 1.0, 0.1677], ["Ga", 0.6667, 0.1667, 0.1677], ["Ga", 0.8333, 0.5, 0.1677], ["Ga", 0.0, 0.8333, 0.1677], ["Ga", 1.0, 0.3333, 0.1677], ["N", 0.0, 0.5, 0.1815], ["N", 0.1667, 0.8333, 0.1815], ["N", 0.0, 0.0, 0.1815], ["N", 0.1667, 0.3333, 0.1815], ["N", 0.3333, 0.6667, 0.1815], ["N", 0.3333, 0.1667, 0.1815], ["N", 0.5, 0.5, 0.1815], ["N", 0.6667, 0.8333, 0.1815], ["N", 0.5, 0.0, 0.1815], ["N", 0.6667, 0.3333, 0.1815], ["N", 0.8333, 0.6667, 0.1815], ["N", 0.8333, 0.1667, 0.1815], ["Ga", 0.0, 0.5, 0.2236], ["Ga", 0.1667, 0.8333, 0.2236], ["Ga", 0.0, 0.0, 0.2236], ["Ga", 0.1667, 0.3333, 0.2236], ["Ga", 0.3333, 0.6667, 0.2236], ["Ga", 0.3333, 0.1667, 0.2236], ["Ga", 0.5, 0.5, 0.2236], ["Ga", 0.6667, 0.8333, 0.2236], ["Ga", 0.5, 0.0, 0.2236], ["Ga", 0.6667, 0.3333, 0.2236], ["Ga", 0.8333, 0.6667, 0.2236], ["Ga", 0.8333, 0.1667, 0.2236], ["N", 0.1667, 0.6667, 0.2374], ["N", 0.3333, 1.0, 0.2374], ["N", 0.1667, 0.1667, 0.2374], ["N", 0.3333, 0.5, 0.2374], ["N", 0.5, 0.8333, 0.2374], ["N", 0.5, 0.3333, 0.2374], ["N", 0.6667, 0.6667, 0.2374], ["N", 0.8333, 1.0, 0.2374], ["N", 0.6667, 0.1667, 0.2374], ["N", 0.8333, 0.5, 0.2374], ["N", 0.0, 0.8333, 0.2374], ["N", 1.0, 0.3333, 0.2374], ["H", 0.3333, 1.0, 0.2594], ["H", 0.1667, 0.1667, 0.2594], ["H", 0.3333, 0.5, 0.2594], ["H", 0.5, 0.8333, 0.2594], ["H", 0.6667, 0.6667, 0.2594], ["H", 0.6667, 0.1667, 0.2594], ["H", 0.8333, 0.5, 0.2594], ["H", 0.0, 0.8333, 0.2594], ["H", 1.0, 0.3333, 0.2594], ["O", 0.3369, 0.6616, 0.9608], ["Ta", 0.3444, 0.0443, 0.9366], ["O", 0.9749, 0.9895, 0.9625], ["O", 0.0586, 0.5211, 0.818], ["Ta", 0.4793, 0.6597, 0.941], ["O", 0.0353, 0.7358, 0.9136], ["O", 0.172, 0.3203, 0.9611], ["Hf", 0.3666, 0.9352, 0.7885], ["O", 0.458, 0.9806, 0.6449], ["O", 0.2444, 0.5924, 0.6892], ["O", 0.511, 0.1783, 0.8565], ["O", 0.9506, 0.4623, 0.6437], ["Hf", 0.7447, 0.8713, 0.8885], ["O", 0.5415, 0.7806, 0.9064], ["Ta", 0.2539, 0.5928, 0.8206], ["O", 0.1097, 0.7383, 0.692], ["O", 0.7661, 0.9695, 0.8029], ["Ta", 0.5934, 0.5769, 0.8352], ["O", 0.5497, 0.0196, 0.8061], ["O", 0.356, 0.477, 0.7393], ["O", 0.3557, 0.4902, 0.9135], ["O", 0.4518, 0.2464, 0.9161], ["Ta", 0.3194, 0.4992, 0.6616], ["Ta", 0.0525, 0.1297, 0.8731], ["O", 0.9612, 0.6846, 0.8028], ["O", 0.5111, 0.6232, 0.6937], ["O", 0.2682, 0.6706, 0.9029], ["Hf", 0.0591, 0.8926, 0.675], ["O", 0.8405, 0.1765, 0.6445], ["O", 0.4595, 0.8585, 0.705], ["O", 0.6782, 0.8029, 0.6449], ["Hf", 0.6008, 0.3308, 0.888], ["O", 0.3463, 0.6824, 0.6418], ["O", 0.7985, 0.2895, 0.8276], ["O", 0.1871, 0.4661, 0.8582], ["Ta", 0.815, 0.3072, 0.6638], ["O", 0.9233, 0.1281, 0.849], ["O", 0.7896, 0.7934, 0.9206], ["O", 0.5203, 0.7403, 0.7596], ["O", 0.6701, 0.4996, 0.699], ["Hf", 0.997, 0.8932, 0.9302], ["O", 0.4351, 0.0072, 0.7478], ["O", 0.3145, 0.7515, 0.8473], ["O", 0.9916, 0.4131, 0.9091], ["O", 0.9707, 0.9441, 0.8841], ["O", 0.1717, 0.3819, 0.6392], ["Hf", 0.7263, 0.4222, 0.7375], ["Hf", 0.0644, 0.57, 0.712], ["O", 0.3732, 0.9648, 0.9033], ["Hf", 0.9858, 0.7603, 0.7654], ["O", 0.6822, 0.2284, 0.7414], ["Hf", 0.4231, 0.8431, 0.8812], ["Ta", 0.3926, 0.2194, 0.836], ["O", 0.6559, 0.3004, 0.6449], ["O", 0.9266, 0.5992, 0.7379], ["O", 0.4806, 0.4983, 0.9591], ["O", 0.6214, 0.7906, 0.9636], ["Ta", 0.6935, 0.6735, 0.6682], ["O", 0.8762, 0.6832, 0.9609], ["Hf", 0.719, 0.084, 0.8298], ["Hf", 0.2778, 0.0607, 0.7299], ["O", 0.3251, 0.0681, 0.8112], ["Ta", 0.8481, 0.2281, 0.9212], ["O", 0.1641, 0.8263, 0.6432], ["Hf", 0.389, 0.6721, 0.7268], ["Hf", 0.4694, 0.4265, 0.7104], ["O", 0.4749, 0.0328, 0.961], ["Ta", 0.6026, 0.0471, 0.7255], ["O", 0.1844, 0.8981, 0.9586], ["O", 0.742, 0.5044, 0.84], ["O", 0.496, 0.4038, 0.8627], ["O", 0.6261, 0.9588, 0.8645], ["O", 0.1053, 0.006, 0.7107], ["O", 0.7085, 0.9837, 0.7432], ["O", 0.4433, 0.2303, 0.7073], ["O", 0.7741, 0.4375, 0.7798], ["O", 0.648, 0.1425, 0.6884], ["O", 0.7775, 0.6152, 0.641], ["Ta", 0.7045, 0.836, 0.7744], ["O", 0.2925, 0.3613, 0.6877], ["O", 0.1834, 0.9075, 0.7622], ["O", 0.9703, 0.4925, 0.9607], ["O", 0.2759, 0.2075, 0.7594], ["O", 0.2168, 0.1721, 0.8523], ["O", 0.6951, 0.2169, 0.9043], ["O", 0.8567, 0.7874, 0.6878], ["O", 0.4858, 0.5159, 0.6432], ["Ta", 0.8619, 0.479, 0.815], ["O", 0.8158, 0.1868, 0.9599], ["O", 0.5503, 0.4283, 0.7516], ["O", 0.8573, 0.8322, 0.7583], ["O", 0.0257, 0.9874, 0.6439], ["O", 0.8608, 0.0835, 0.9045], ["O", 0.1867, 0.0772, 0.9203], ["O", 0.3473, 0.1939, 0.9643], ["O", 0.8856, 0.3895, 0.7016], ["O", 0.6995, 0.7223, 0.8598], ["O", 0.2647, 0.4461, 0.7948], ["Hf", 0.4679, 0.1489, 0.6679], ["O", 0.6617, 0.6754, 0.799], ["Ta", 0.3695, 0.386, 0.7734], ["Ta", 0.187, 0.4824, 0.8965], ["Ta", 0.914, 0.5813, 0.9336], ["O", 0.1331, 0.2729, 0.902], ["O", 0.4678, 0.373, 0.8083], ["O", 0.3125, 0.9836, 0.6898], ["O", 0.3032, 0.7352, 0.7931], ["Hf", 0.3072, 0.8092, 0.6692], ["O", 0.438, 0.5989, 0.8343], ["Hf", 0.2896, 0.2939, 0.934], ["O", 0.2042, 0.6264, 0.7421], ["O", 0.3558, 0.1857, 0.6423], ["O", 0.7528, 0.4818, 0.912]]}, "structure_after_r2scan": {"lattice_angstrom": [[9.567, 5.524, 0.0], [-9.567, 5.524, 0.0], [0.0, 0.0, 46.455]], "sites_fractional": [["Ga", 0.9975, 0.4947, 0.6043], ["Ga", 0.165, 0.8309, 0.6036], ["Ga", 0.0042, 0.9961, 0.6073], ["Ga", 0.1654, 0.3321, 0.6014], ["Ga", 0.3355, 0.6655, 0.6018], ["Ga", 0.3331, 0.166, 0.6036], ["Ga", 0.501, 0.4991, 0.6028], ["Ga", 0.6692, 0.8281, 0.6058], ["Ga", 0.4951, 0.9943, 0.6045], ["Ga", 0.6659, 0.3304, 0.6035], ["Ga", 0.8281, 0.6582, 0.6025], ["Ga", 0.8349, 0.1622, 0.6037], ["N", 0.1646, 0.6618, 0.5904], ["N", 0.3316, 0.9978, 0.5896], ["N", 0.1656, 0.1641, 0.5905], ["N", 0.3347, 0.4988, 0.5887], ["N", 0.5051, 0.8337, 0.5906], ["N", 0.5023, 0.3333, 0.5899], ["N", 0.6652, 0.6646, 0.589], ["N", 0.8364, 0.9958, 0.592], ["N", 0.6649, 0.1611, 0.5909], ["N", 0.8323, 0.4937, 0.5895], ["N", 0.9964, 0.8275, 0.5906], ["N", 0.9976, 0.33, 0.5894], ["Ga", 0.1658, 0.6658, 0.5483], ["Ga", 0.3333, 0.9998, 0.5481], ["Ga", 0.1661, 0.1655, 0.5484], ["Ga", 0.3339, 0.5, 0.5474], ["Ga", 0.5019, 0.8342, 0.5484], ["Ga", 0.5006, 0.3336, 0.5481], ["Ga", 0.6664, 0.6669, 0.5478], ["Ga", 0.8341, 0.9989, 0.5492], ["Ga", 0.6663, 0.1657, 0.5486], ["Ga", 0.8333, 0.4991, 0.5479], ["Ga", 0.9995, 0.8331, 0.5486], ["Ga", 0.9994, 0.3332, 0.5478], ["N", 0.0, 0.5, 0.5343], ["N", 0.1667, 0.8333, 0.5343], ["N", 0.0, 0.0, 0.5343], ["N", 0.1667, 0.3333, 0.5343], ["N", 0.3333, 0.6667, 0.5343], ["N", 0.3333, 0.1667, 0.5343], ["N", 0.5, 0.5, 0.5343], ["N", 0.6667, 0.8333, 0.5343], ["N", 0.5, 0.0, 0.5343], ["N", 0.6667, 0.3333, 0.5343], ["N", 0.8333, 0.6667, 0.5343], ["N", 0.8333, 0.1667, 0.5343], ["Ga", 0.0, 0.5, 0.4922], ["Ga", 0.1667, 0.8333, 0.4922], ["Ga", 0.0, 0.0, 0.4922], ["Ga", 0.1667, 0.3333, 0.4922], ["Ga", 0.3333, 0.6667, 0.4922], ["Ga", 0.3333, 0.1667, 0.4922], ["Ga", 0.5, 0.5, 0.4922], ["Ga", 0.6667, 0.8333, 0.4922], ["Ga", 0.5, 0.0, 0.4922], ["Ga", 0.6667, 0.3333, 0.4922], ["Ga", 0.8333, 0.6667, 0.4922], ["Ga", 0.8333, 0.1667, 0.4922], ["N", 0.1667, 0.6667, 0.4784], ["N", 0.3333, 1.0, 0.4784], ["N", 0.1667, 0.1667, 0.4784], ["N", 0.3333, 0.5, 0.4784], ["N", 0.5, 0.8333, 0.4784], ["N", 0.5, 0.3333, 0.4784], ["N", 0.6667, 0.6667, 0.4784], ["N", 0.8333, 1.0, 0.4784], ["N", 0.6667, 0.1667, 0.4784], ["N", 0.8333, 0.5, 0.4784], ["N", 0.0, 0.8333, 0.4784], ["N", 1.0, 0.3333, 0.4784], ["Ga", 0.1667, 0.6667, 0.4363], ["Ga", 0.3333, 1.0, 0.4363], ["Ga", 0.1667, 0.1667, 0.4363], ["Ga", 0.3333, 0.5, 0.4363], ["Ga", 0.5, 0.8333, 0.4363], ["Ga", 0.5, 0.3333, 0.4363], ["Ga", 0.6667, 0.6667, 0.4363], ["Ga", 0.8333, 1.0, 0.4363], ["Ga", 0.6667, 0.1667, 0.4363], ["Ga", 0.8333, 0.5, 0.4363], ["Ga", 0.0, 0.8333, 0.4363], ["Ga", 1.0, 0.3333, 0.4363], ["N", 0.0, 0.5, 0.4225], ["N", 0.1667, 0.8333, 0.4225], ["N", 0.0, 0.0, 0.4225], ["N", 0.1667, 0.3333, 0.4225], ["N", 0.3333, 0.6667, 0.4225], ["N", 0.3333, 0.1667, 0.4225], ["N", 0.5, 0.5, 0.4225], ["N", 0.6667, 0.8333, 0.4225], ["N", 0.5, 0.0, 0.4225], ["N", 0.6667, 0.3333, 0.4225], ["N", 0.8333, 0.6667, 0.4225], ["N", 0.8333, 0.1667, 0.4225], ["Ga", 0.0, 0.5, 0.3803], ["Ga", 0.1667, 0.8333, 0.3803], ["Ga", 0.0, 0.0, 0.3803], ["Ga", 0.1667, 0.3333, 0.3803], ["Ga", 0.3333, 0.6667, 0.3803], ["Ga", 0.3333, 0.1667, 0.3803], ["Ga", 0.5, 0.5, 0.3803], ["Ga", 0.6667, 0.8333, 0.3803], ["Ga", 0.5, 0.0, 0.3803], ["Ga", 0.6667, 0.3333, 0.3803], ["Ga", 0.8333, 0.6667, 0.3803], ["Ga", 0.8333, 0.1667, 0.3803], ["N", 0.1667, 0.6667, 0.3666], ["N", 0.3333, 1.0, 0.3666], ["N", 0.1667, 0.1667, 0.3666], ["N", 0.3333, 0.5, 0.3666], ["N", 0.5, 0.8333, 0.3666], ["N", 0.5, 0.3333, 0.3666], ["N", 0.6667, 0.6667, 0.3666], ["N", 0.8333, 1.0, 0.3666], ["N", 0.6667, 0.1667, 0.3666], ["N", 0.8333, 0.5, 0.3666], ["N", 0.0, 0.8333, 0.3666], ["N", 1.0, 0.3333, 0.3666], ["H", 0.3333, 1.0, 0.3446], ["H", 0.1667, 0.1667, 0.3446], ["H", 0.3333, 0.5, 0.3446], ["H", 0.5, 0.8333, 0.3446], ["H", 0.6667, 0.6667, 0.3446], ["H", 0.6667, 0.1667, 0.3446], ["H", 0.8333, 0.5, 0.3446], ["H", 0.0, 0.8333, 0.3446], ["H", 1.0, 0.3333, 0.3446], ["Ga", 0.0022, 0.5019, 0.0004], ["Ga", 0.1681, 0.8434, 0.9978], ["Ga", 0.9987, 0.0022, 1.0], ["Ga", 0.1679, 0.3347, 0.0002], ["Ga", 0.3344, 0.6694, 0.9999], ["Ga", 0.3301, 0.1684, 0.003], ["Ga", 0.5009, 0.5035, 0.9991], ["Ga", 0.6675, 0.8361, 0.0007], ["Ga", 0.4972, 0.0044, 0.9993], ["Ga", 0.667, 0.3357, 0.0071], ["Ga", 0.8402, 0.6728, 0.9986], ["Ga", 0.8373, 0.1712, 0.999], ["N", 0.1683, 0.6739, 0.0122], ["N", 0.3331, 0.0027, 0.0148], ["N", 0.1635, 0.1674, 0.0152], ["N", 0.3353, 0.5033, 0.0141], ["N", 0.4996, 0.839, 0.0135], ["N", 0.5013, 0.3384, 0.0145], ["N", 0.6711, 0.6679, 0.013], ["N", 0.8312, 0.0039, 0.0137], ["N", 0.6682, 0.1683, 0.0133], ["N", 0.8344, 0.5035, 0.014], ["N", 0.0021, 0.836, 0.014], ["N", 0.0014, 0.3358, 0.014], ["Ga", 0.1677, 0.6689, 0.055], ["Ga", 0.3326, 0.9991, 0.0561], ["Ga", 0.1651, 0.1664, 0.0563], ["Ga", 0.3334, 0.5003, 0.0557], ["Ga", 0.4997, 0.8339, 0.0555], ["Ga", 0.4988, 0.3345, 0.0568], ["Ga", 0.6677, 0.6666, 0.0552], ["Ga", 0.8333, 0.0005, 0.0556], ["Ga", 0.6669, 0.1646, 0.0562], ["Ga", 0.8353, 0.5027, 0.0564], ["Ga", 0.0009, 0.834, 0.0555], ["Ga", 0.0005, 0.3333, 0.0557], ["N", 0.0, 0.5, 0.0697], ["N", 0.1667, 0.8333, 0.0697], ["N", 0.0, 0.0, 0.0697], ["N", 0.1667, 0.3333, 0.0697], ["N", 0.3333, 0.6667, 0.0697], ["N", 0.3333, 0.1667, 0.0697], ["N", 0.5, 0.5, 0.0697], ["N", 0.6667, 0.8333, 0.0697], ["N", 0.5, 0.0, 0.0697], ["N", 0.6667, 0.3333, 0.0697], ["N", 0.8333, 0.6667, 0.0697], ["N", 0.8333, 0.1667, 0.0697], ["Ga", 0.0, 0.5, 0.1118], ["Ga", 0.1667, 0.8333, 0.1118], ["Ga", 0.0, 0.0, 0.1118], ["Ga", 0.1667, 0.3333, 0.1118], ["Ga", 0.3333, 0.6667, 0.1118], ["Ga", 0.3333, 0.1667, 0.1118], ["Ga", 0.5, 0.5, 0.1118], ["Ga", 0.6667, 0.8333, 0.1118], ["Ga", 0.5, 0.0, 0.1118], ["Ga", 0.6667, 0.3333, 0.1118], ["Ga", 0.8333, 0.6667, 0.1118], ["Ga", 0.8333, 0.1667, 0.1118], ["N", 0.1667, 0.6667, 0.1256], ["N", 0.3333, 1.0, 0.1256], ["N", 0.1667, 0.1667, 0.1256], ["N", 0.3333, 0.5, 0.1256], ["N", 0.5, 0.8333, 0.1256], ["N", 0.5, 0.3333, 0.1256], ["N", 0.6667, 0.6667, 0.1256], ["N", 0.8333, 1.0, 0.1256], ["N", 0.6667, 0.1667, 0.1256], ["N", 0.8333, 0.5, 0.1256], ["N", 0.0, 0.8333, 0.1256], ["N", 1.0, 0.3333, 0.1256], ["Ga", 0.1667, 0.6667, 0.1677], ["Ga", 0.3333, 1.0, 0.1677], ["Ga", 0.1667, 0.1667, 0.1677], ["Ga", 0.3333, 0.5, 0.1677], ["Ga", 0.5, 0.8333, 0.1677], ["Ga", 0.5, 0.3333, 0.1677], ["Ga", 0.6667, 0.6667, 0.1677], ["Ga", 0.8333, 1.0, 0.1677], ["Ga", 0.6667, 0.1667, 0.1677], ["Ga", 0.8333, 0.5, 0.1677], ["Ga", 0.0, 0.8333, 0.1677], ["Ga", 1.0, 0.3333, 0.1677], ["N", 0.0, 0.5, 0.1815], ["N", 0.1667, 0.8333, 0.1815], ["N", 0.0, 0.0, 0.1815], ["N", 0.1667, 0.3333, 0.1815], ["N", 0.3333, 0.6667, 0.1815], ["N", 0.3333, 0.1667, 0.1815], ["N", 0.5, 0.5, 0.1815], ["N", 0.6667, 0.8333, 0.1815], ["N", 0.5, 0.0, 0.1815], ["N", 0.6667, 0.3333, 0.1815], ["N", 0.8333, 0.6667, 0.1815], ["N", 0.8333, 0.1667, 0.1815], ["Ga", 0.0, 0.5, 0.2236], ["Ga", 0.1667, 0.8333, 0.2236], ["Ga", 0.0, 0.0, 0.2236], ["Ga", 0.1667, 0.3333, 0.2236], ["Ga", 0.3333, 0.6667, 0.2236], ["Ga", 0.3333, 0.1667, 0.2236], ["Ga", 0.5, 0.5, 0.2236], ["Ga", 0.6667, 0.8333, 0.2236], ["Ga", 0.5, 0.0, 0.2236], ["Ga", 0.6667, 0.3333, 0.2236], ["Ga", 0.8333, 0.6667, 0.2236], ["Ga", 0.8333, 0.1667, 0.2236], ["N", 0.1667, 0.6667, 0.2374], ["N", 0.3333, 1.0, 0.2374], ["N", 0.1667, 0.1667, 0.2374], ["N", 0.3333, 0.5, 0.2374], ["N", 0.5, 0.8333, 0.2374], ["N", 0.5, 0.3333, 0.2374], ["N", 0.6667, 0.6667, 0.2374], ["N", 0.8333, 1.0, 0.2374], ["N", 0.6667, 0.1667, 0.2374], ["N", 0.8333, 0.5, 0.2374], ["N", 0.0, 0.8333, 0.2374], ["N", 1.0, 0.3333, 0.2374], ["H", 0.3333, 1.0, 0.2594], ["H", 0.1667, 0.1667, 0.2594], ["H", 0.3333, 0.5, 0.2594], ["H", 0.5, 0.8333, 0.2594], ["H", 0.6667, 0.6667, 0.2594], ["H", 0.6667, 0.1667, 0.2594], ["H", 0.8333, 0.5, 0.2594], ["H", 0.0, 0.8333, 0.2594], ["H", 1.0, 0.3333, 0.2594], ["O", 0.3464, 0.6602, 0.9602], ["Ta", 0.3435, 0.0408, 0.9371], ["O", 0.972, 0.9791, 0.9622], ["O", 0.0811, 0.5297, 0.8173], ["Ta", 0.49, 0.6601, 0.9403], ["O", 0.0404, 0.733, 0.9124], ["O", 0.1737, 0.3216, 0.9617], ["Hf", 0.3815, 0.9339, 0.7896], ["O", 0.4602, 0.9758, 0.6443], ["O", 0.2525, 0.5842, 0.6898], ["O", 0.5187, 0.1633, 0.8597], ["O", 0.9529, 0.4588, 0.6434], ["Hf", 0.7496, 0.8658, 0.8869], ["O", 0.547, 0.7757, 0.9048], ["Ta", 0.2758, 0.5918, 0.8209], ["O", 0.1207, 0.7262, 0.6901], ["O", 0.7884, 0.9853, 0.8019], ["Ta", 0.6135, 0.5773, 0.8329], ["O", 0.5689, 0.0277, 0.8058], ["O", 0.3889, 0.492, 0.7418], ["O", 0.3566, 0.4845, 0.9132], ["O", 0.4534, 0.2399, 0.9177], ["Ta", 0.3251, 0.4914, 0.6625], ["Ta", 0.061, 0.122, 0.8767], ["O", 0.9727, 0.6802, 0.793], ["O", 0.5188, 0.6179, 0.6934], ["O", 0.2807, 0.6793, 0.9028], ["Hf", 0.0723, 0.8843, 0.6754], ["O", 0.8472, 0.1748, 0.6439], ["O", 0.465, 0.8555, 0.703], ["O", 0.6845, 0.7983, 0.6447], ["Hf", 0.6095, 0.3127, 0.8914], ["O", 0.3469, 0.6734, 0.6416], ["O", 0.8162, 0.2988, 0.8279], ["O", 0.1956, 0.4704, 0.8589], ["Ta", 0.8191, 0.3024, 0.6636], ["O", 0.9419, 0.126, 0.8507], ["O", 0.7837, 0.7786, 0.9198], ["O", 0.5335, 0.7708, 0.7577], ["O", 0.6754, 0.4944, 0.6974], ["Hf", 0.9879, 0.878, 0.9298], ["O", 0.4439, 0.9984, 0.7474], ["O", 0.3358, 0.7546, 0.8475], ["O", 0.0009, 0.435, 0.9099], ["O", 0.9729, 0.9309, 0.8837], ["O", 0.1784, 0.3726, 0.64], ["Hf", 0.743, 0.4191, 0.7358], ["Hf", 0.0726, 0.5627, 0.7121], ["O", 0.3757, 0.9652, 0.9039], ["Hf", 0.0056, 0.7824, 0.7577], ["O", 0.679, 0.22, 0.7389], ["Hf", 0.4381, 0.8525, 0.881], ["Ta", 0.4066, 0.2169, 0.8392], ["O", 0.6607, 0.2959, 0.6444], ["O", 0.9365, 0.6075, 0.7337], ["O", 0.4879, 0.4991, 0.959], ["O", 0.6279, 0.7956, 0.9628], ["Ta", 0.699, 0.6671, 0.6678], ["O", 0.8877, 0.6769, 0.9597], ["Hf", 0.7375, 0.0944, 0.8297], ["Hf", 0.2926, 0.053, 0.7312], ["O", 0.3434, 0.0688, 0.814], ["Ta", 0.8851, 0.2303, 0.9215], ["O", 0.1683, 0.8212, 0.6427], ["Hf", 0.3983, 0.6719, 0.7269], ["Hf", 0.4803, 0.4224, 0.7116], ["O", 0.4765, 0.0332, 0.9609], ["Ta", 0.6122, 0.0412, 0.7243], ["O", 0.1844, 0.8944, 0.9584], ["O", 0.7615, 0.5231, 0.8298], ["O", 0.5362, 0.4036, 0.8631], ["O", 0.6417, 0.9623, 0.8643], ["O", 0.0981, 0.9463, 0.7185], ["O", 0.7363, 0.9982, 0.7408], ["O", 0.45, 0.2247, 0.7068], ["O", 0.8187, 0.4174, 0.7746], ["O", 0.6531, 0.135, 0.6869], ["O", 0.7742, 0.6038, 0.6399], ["Ta", 0.7165, 0.8504, 0.7735], ["O", 0.3007, 0.3573, 0.6896], ["O", 0.2073, 0.9184, 0.766], ["O", 0.9835, 0.4923, 0.9619], ["O", 0.2904, 0.2107, 0.757], ["O", 0.2362, 0.1784, 0.8576], ["O", 0.7293, 0.219, 0.9053], ["O", 0.8671, 0.7793, 0.686], ["O", 0.4888, 0.5114, 0.6428], ["Ta", 0.8904, 0.4882, 0.8101], ["O", 0.8383, 0.1871, 0.9594], ["O", 0.5697, 0.4225, 0.7519], ["O", 0.859, 0.8345, 0.7567], ["O", 0.039, 0.9855, 0.6451], ["O", 0.8699, 0.0677, 0.9057], ["O", 0.1804, 0.0795, 0.9191], ["O", 0.3396, 0.1884, 0.9645], ["O", 0.8887, 0.3835, 0.7018], ["O", 0.7152, 0.7249, 0.8572], ["O", 0.2765, 0.4416, 0.7943], ["Hf", 0.4727, 0.1449, 0.6675], ["O", 0.6574, 0.6811, 0.7971], ["Ta", 0.386, 0.3828, 0.7744], ["Ta", 0.1948, 0.4917, 0.8969], ["Ta", 0.9299, 0.5718, 0.9318], ["O", 0.1092, 0.274, 0.9055], ["O", 0.4756, 0.3651, 0.8095], ["O", 0.3086, 0.98, 0.6887], ["O", 0.3291, 0.7361, 0.7939], ["Hf", 0.3152, 0.8028, 0.6687], ["O", 0.4453, 0.5832, 0.8352], ["Hf", 0.2863, 0.2903, 0.9344], ["O", 0.2141, 0.6276, 0.7421], ["O", 0.3635, 0.1845, 0.642], ["O", 0.7598, 0.4759, 0.9132]]}, "definitions": "The barrier for holes is the channel's valence edge less the insulator's, and that for electrons is the insulator's conduction edge less the channel's. By our own rule, the glass's valence edge passes over one filled level for every 20 anions, which in oxides usually puts it 0.2 to 0.7 eV under the highest, and with nitrogen can put it further. Its conduction edge passes over up to as many empty levels that are spread over fewer than ten atoms.", "run_times": ["r²SCAN and HSE06 on the channel's crystal (4 atoms): 11 s on 16 vCPUs (Intel Xeon).", "melt, quench and vibrations of the glass with PET-MAD, 6 runs (104 atoms): 1,534 to 1,599 s each on 4 vCPUs (AMD EPYC).", "r²SCAN relaxation of the glass in the DFT code, 6 runs (104 atoms): 231 to 659 s each on 16 vCPUs (AMD EPYC, Intel Xeon).", "levels of the glass in the DFT code, once with HSE06 and twice with dielectric-dependent PBE0, 6 runs (104 atoms): 315 to 992 s each on 16 vCPUs (AMD EPYC, Intel Xeon).", "melt and quench of the insulator on the channel with PET-MAD, 10 runs (281 atoms): 698 to 1,864 s each on 16 vCPUs (AMD EPYC, Intel Xeon).", "r²SCAN relaxation of the stack in the DFT code, 10 runs (371 atoms): 415 to 706 s each on 16 vCPUs (AMD EPYC, Intel Xeon)."]}